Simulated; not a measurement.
{"formula": "Hf5Co4Zn", "space_group": "P4/mmm", "property": "plasma frequency and Fermi velocity", "method": {"name": "r²SCAN", "program": "The DFT code and BoltzTraP2 26.3.1", "known_error": "In our tests on 28 metals, its plasma frequencies missed the measured ones by 13% in the median and were mostly too high, most of all in the magnets Fe and FeSn, at 1.7 and 2.6 times the measured."}, "notes": ["BoltzTraP2 interpolated the bands from 1155 irreducible k-points. The sums over the Fermi surface are at 300 K, without spin–orbit coupling. The plasma frequency is Drude's, unscreened. All electrons are taken to have one mean free path λ, which isn't calculated. Correlations that make electrons heavier are left out.", "These are the figures of the magnetic order that is given, and can change much with that order.", "The remaining notes are on the crystal's structure and ground state.", "r²SCAN puts the magnetic metals Cr, Fe and Co too low in energy beside many of their compounds, so one that has been made can seem unstable, most of all where that element is among its competing phases.", "r²SCAN can give a metal moments that are too large, or that the real one lacks, and can choose the wrong order."], "caution": "The crystal's structure or ground state is in some doubt; see the notes after the results.", "structure": {"cell": {"a": 3.18, "c": 16.109}, "sites": [["Hf", "1a", 0, 0, 0], ["Hf", "2g", 0, 0, 0.1962], ["Hf", "2g", 0, 0, 0.3925], ["Co", "2h", 0.5, 0.5, 0.098], ["Co", "2h", 0.5, 0.5, 0.2957], ["Zn", "1d", 0.5, 0.5, 0.5]], "relaxed_in": "r²SCAN", "starting_structure": "a calculated one from the Alexandria database"}, "values": {"plasma_frequency_eV": 2.75, "rms_fermi_velocity_1e5_m_per_s": 3.46, "resistivity_times_mean_free_path_1e-16_ohm_m2": 26.4, "lowest_plasma_frequency_eV": 0.79, "highest_plasma_frequency_eV": 3.32, "resistivity_times_mean_free_path_along_best_axis_1e-16_ohm_m2": 18.5, "resistivity_times_mean_free_path_along_worst_axis_1e-16_ohm_m2": 182}, "ground_state": {"method": "r²SCAN", "program": "dft", "energy_above_hull_meV_per_atom": 10, "magnetic_order": "antiferromagnetic", "kind_of_order_is_decided_in_this_method": false}, "notes_on_the_results": {"notes": ["The plasma frequency is 3.32 eV in the ab plane and 0.79 along c, with a root mean square of 2.75. On their own k-mesh, these sums have 0.39 states per eV and atom at the Fermi level.", "The resistivity times λ is 18.5 × 10⁻¹⁶ Ω m² in the ab plane and 182 along c, with a harmonic mean of 26.4.", "The remaining notes are on the crystal's structure and ground state.", "The magnetic order is undecided, since the lowest states are too close to rank with confidence."]}, "run_times": {"this_property": ["r²SCAN single point with band energies, 13 runs (20 atoms, 256 k-points, spin-polarised): from 59 s (bands at 198 k-points) to 3.8 min (bands at 289 k-points) on 16 vCPUs, summing to 22 min.", "BoltzTraP2, band interpolation and Boltzmann transport, 5 runs (20 atoms, 18 bands): from 5 s (42 irreducible k-points) to 19 s (1,155 irreducible k-points) on 4 vCPUs (AMD EPYC), summing to 47 s.", "Together these used 5.9 vCPU-hours."]}}